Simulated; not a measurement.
{"formula": "KAgSe", "space_group": "P4/nmm", "property": "quasiparticle band gap", "method": {"name": "G₀W₀ from r²SCAN with the DFT code's correction for the incomplete basis, without phonons or spin–orbit coupling, but for the values that name the coupling", "program": "The DFT code, with the basis correction from", "known_error": "In our tests on 29 compounds of Ag, G₀W₀ from r²SCAN with the basis correction and the self-energy's diagonal alone missed 16 measured band gaps by 0.2 eV on average (by 7% in the median) and by 0.4 at worst, and was too wide in 4 and too narrow in 12. It lay from 0.27 eV below to 0.70 eV above the 13 measured optical gaps, which excitons can lower, and differed from them by 9% in the median. Spin–orbit coupling was included in those tests."}, "notes": ["For the gap with spin–orbit coupling, each band edge is moved as the coupling moves it in r²SCAN.", "The remaining notes are on the crystal's structure and ground state.", "A real form can lie above another if it is made at high pressure or temperature. DFT can also misrank two forms, as r²SCAN puts rutile above anatase, and hcp Co above bcc."], "caution": "Some of these results are doubtful; see the notes after them.", "values": {"band_gap_eV": 1.86, "gap_type": "direct, or nearly so", "valence_top_at": "Γ", "conduction_bottom_at": "Γ", "least_direct_gap_eV": 1.86, "numerical_error_eV": 0.25, "quasiparticle_weight_at_valence_top": 0.76, "quasiparticle_weight_at_conduction_bottom": 0.8, "gap_between_the_same_states_in_r²SCAN_eV": 0.97, "gap_between_the_same_states_with_bare_exchange_eV": 7.0, "band_gap_with_spin_orbit_eV": 1.78, "least_direct_gap_with_spin_orbit_eV": 1.78}, "structure": {"origin_choice": 2, "cell": {"a": 4.463, "c": 7.643}, "sites": [["K", "2c", 0.25, 0.25, 0.34], ["Ag", "2a", 0.75, 0.25, 0], ["Se", "2c", 0.25, 0.25, 0.7808]], "relaxed_in": "r²SCAN+rVV10", "starting_structure": "a measured one from the Crystallography Open Database"}, "ground_state": {"method": "r²SCAN+rVV10", "program": "dft", "energy_above_hull_meV_per_atom": 8, "band_gap_eV": 0.91, "magnetic_order": "none"}, "notes_on_the_results": {"notes": ["G₀W₀ starts from r²SCAN without rVV10, whose gap on this structure is 0.97 eV.", "Other k-points, in another valley or along a flat band, lie so near an edge in energy that whether the gap is direct is too close to tell. Taken at face value, the valence band is 0.01 eV lower at Z than at Γ.", "On 108 k-points, with the screening and the empty bands cut off at 100 eV, G₀W₀'s gap is an unconverged 1.47 eV between the final edge states. Extrapolating the mesh, from 72 and 108 points, changes that by +0.03 eV. The DFT code's own correction for the incomplete basis, taken from two further runs on that finer mesh, one without it and one with it and with the program's own choice of bands and screening cutoff, changes it by +0.36 eV. The numerical error is about ±0.25 eV, mostly from the basis. The basis's share of that error isn't measured for this crystal, but is taken as 40% of the correction, and at least 0.25 eV.", "The compact d levels of Ag converge very slowly with the basis in GW, so where they form a band edge, the gap rests on the DFT code's correction for that basis, and may be off by a few tenths of an eV.", "As is usual, this G₀W₀ takes only the self-energy's diagonal, and linearises the quasiparticle equation. The weights Z are from the runs without the basis correction.", "The DFT code gives the quasiparticle levels and their correction for the basis, and our own scripts extrapolate them in k-points and interpolate them onto a denser mesh of k-points.", "The remaining notes are on the crystal's structure and ground state.", "The crystal lies 8 meV per atom above another structure of this formula, one built by analogy with a form of KCuSe, in space group P6_3/mmc."]}, "run_times": {"this_property": ["G₀W₀@r²SCAN quasiparticle energies with their ground state (6 atoms, 72 k-points, 390 bands, 100 eV screening cutoff): 36 s on 4 vCPUs (Intel Xeon).", "G₀W₀@r²SCAN quasiparticle energies with their ground state (6 atoms, 108 k-points, 390 bands, 100 eV screening cutoff): 32 s on 16 vCPUs (Intel Xeon).", "r²SCAN+rVV10 single point with band energies (6 atoms, 150 k-points, bands at 25 k-points): 7 s on 4 vCPUs (Intel Xeon).", "G₀W₀@r²SCAN quasiparticle energies without the basis correction, with their ground state (6 atoms, 108 k-points, 390 bands, 100 eV screening cutoff): 2.8 min on 4 vCPUs (Intel Xeon).", "G₀W₀@r²SCAN quasiparticle energies with the basis correction, with their ground state (6 atoms, 108 k-points, 249 bands, 100 eV screening cutoff): 3.2 min on 4 vCPUs (Intel Xeon).", "r²SCAN single point, 2 runs (6 atoms): 6 s (75 k-points) and 10 s (294 k-points) on 4 vCPUs (AMD EPYC).", "r²SCAN single point with band energies, 4 runs (6 atoms, 150 k-points): from 8 s (bands at 4 k-points) to 16 s (bands at 97 k-points) on 4 vCPUs (AMD EPYC), summing to 41 s.", "r²SCAN+SOC single point with band energies (6 atoms, 100 k-points, with a search for the band edges over many further k-points): 7 s on 16 vCPUs (Intel Xeon).", "Together these used 41 vCPU-minutes."]}}